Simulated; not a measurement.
{"title": "On LaF₃(0001), TiCl₄ hands one Cl to one La atom that has 1 already, and leaves with one of the surface's halogen atoms", "sort": "barrier of a ligand exchange", "process": "A model of a step in thermal atomic layer etching. Materials and reagents are varied systematically, so this pair needn't be a known or workable etch.", "equation": "F* + TiCl₄ → Cl* + TiFCl₃", "notation": "A star marks what is bound to the surface. Each gas is the one written molecule, though some would condense or form dimers, as those of Al and Ga do strongly.", "surface": "LaF₃(0001). The reacting atom is one of the top La atoms, chosen for its low coordination. Before any exchange it has 9 F as neighbours, of which no F is terminal. Only paths that hand the ligand to that atom were searched. It already carries 1 Cl in place of as many of the surface's F, in the lowest form that a search with the potential and DFT's relaxations found.", "series": [{"series": "On fluorides and fluorinated surfaces, TiCl₄ hands one Cl to a metal atom that has 1 already, and leaves with one of the surface's halogen atoms", "what_changes": "the surface", "here": "LaF₃(0001)"}, {"series": "On LaF₃(0001), a reagent hands one Cl to one La atom that has 1 already, and leaves with one of the surface's halogen atoms", "what_changes": "the reagent", "here": "TiCl₄"}, {"series": "On LaF₃(0001), TiCl₄ hands one Cl after another to one La atom", "what_changes": "the number that the atom has already", "here": 1}], "method": {"slab": "The slab was cut from the crystal, at r²SCAN+rVV10's lattice, as a stoichiometric and nonpolar one whose ending the learned potential PET-MAD chose. Both its sides were relaxed in r²SCAN+rVV10 before its lowest atoms were held. For this record DFT relaxed all but the 24 held atoms of the slab's 108 (La₂₇ClF₈₀), in a periodic cell of 12.39 by 12.39 Å at 60° (1.33 nm²) that is 27.5 Å high.", "dft": "Plane-wave PAW DFT, with a cutoff of 570 eV (around which the plane waves fade out), the Γ point alone, Gaussian smearing of 0.02 eV and a dipole correction. Each gas is one molecule in a box, at the same cutoff. Structures were converged on r²SCAN+rVV10's own forces, to 0.03 eV/Å unless a doubt says otherwise, by our optimiser, in which a learned potential only chooses the next point. Each energy is then a single point with a search for lower electronic states, magnetic ones included. The values in HSE06-D3(BJ), rev-vdW-DF2, RPBE and ωB97M-V are such single points on r²SCAN+rVV10's structures, and not those methods' own minima or saddles. RPBE has no dispersion term, so can put a state that dispersion binds, as it does a large adsorbed molecule, far too high.", "search": "Paths were searched with the potential PET-MAD (PET-MAD-S 1.6, learned from r²SCAN without spin), with D3(BJ) added. From 64 choices of reacting atoms it relaxed 258 poses with the bonds half made, tried to climb from 41 of them to saddles, and drove the bonds from 20 other starts, and found 24 paths, repeats included. The choices were of these sorts: Ti goes to a bridging F of the same La atom; Ti goes to a bridging F that isn't bonded to that La atom. 5 of the lowest paths were then tried in DFT. The record gives one that runs downhill from the gas if there is one, and otherwise the lowest, preferring those without side reactions. Each saddle has a negative curvature in DFT, and was followed down on both sides. A lower path, or another reaction altogether, may exist. Any barrier between the gas and the path's start wasn't searched for in DFT. Where a path's products lie above its saddle, it was ranked mostly by their energy in the potential. The potential also searched for deeper bound states, from about 30 starts in which the ligand had already passed. By the potential, none was deep enough for its rise to the products to exceed the path's largest.", "zero_point_terms": "They are harmonic, from the vibrations of 9 atoms at and around the reacting bonds, with all the others held.", "warnings": "The optimiser's points go through the program's interface for dynamics, which can warn of a trajectory's energy whenever the search jumps to an unrelated structure. A real change of electronic state at a given structure shows against its single point, and is then listed as a doubt."}, "known_errors": ["This sort missed our check against the temperatures at which chlorosilanes begin to exchange Cl for F on fluoride powders, which tests only an order. Over 14 cases, the path's highest point over the free reagent in r²SCAN+rVV10 put 16 of 22 like pairs (73%) in the measured order, where the mark was 75% and chance gives 50%. No other reagent or sort of surface was tested. Si(CH₃)₄, which doesn't react, lay above SiCl₄ on 5 of the 5 fluorides that have both values, where the mark was 5 of 6. No single step's measured barrier was found.", "A search with twice the effort and another seed led DFT to a highest saddle or a product over 0.1 eV lower in 8 of 28 repeated cases (by up to 1.19 eV), and to another sort of outcome in 3. On bare oxides alone, it found a lower one in 4 of 7. A finer k-mesh changed 14 cases' energies by 0.003 eV on average (0.4% of their mean size), and by at most 0.01.", "Molecules and crystals passed our check of the changes between like cases, against measured or tabulated enthalpies, which include the vibrations that these energies lack. r²SCAN+rVV10's mean errors, with their shares of the enthalpies' mean size, were 0.17 eV (5%) for 19 sublimations of halides, 0.10 eV (9%) for 13 gaseous dimers and adducts, 0.31 eV (33%) for 9 gas reactions that each exchange two to four F for Cl (half of it from InF₃ alone) and 0.33 eV (35%) for 4 reactions that form gaseous acetylacetonates. In the first two groups its values mostly lie above the enthalpies. On r²SCAN+rVV10's structures the four shares were 4, 8, 50 and 52% in HSE06-D3(BJ); 11, 10, 39 and 46% in rev-vdW-DF2; 43, 42, 41 and 53% in RPBE; 4, 5, 35 and 24% in ωB97M-V.", "Energies are electronic ones, extrapolated to no smearing, with no zero-point, thermal or entropy terms and no spin–orbit coupling. They hold for this slab and coverage, and the slab's size wasn't varied for this case."], "doubts": ["Some of these results are doubtful; see the notes after them."], "reacting_bonds": {"site_and_mechanism": "Ti goes to a bridging F of the same La atom", "bonds_to_form": ["Cl112–La27", "Ti109–F96"], "bonds_to_break": ["Ti109–Cl112"], "bonds_free_to_break_or_stay": ["F96–La5", "F96–La22", "F96–La27"]}, "outcome": "Two saddles were found on the path. The step's largest rise is from the path's end to the products apart.", "values": [{"quantity": "barrier", "definition": "The energy of saddle 2 less that of the path's start. It's the path's largest rise from a minimum to a later saddle.", "eV": {"r²SCAN+rVV10": 0.44, "HSE06-D3(BJ)": 0.44, "rev-vdW-DF2": 0.49, "RPBE": 0.58, "ωB97M-V": 0.38}, "agreement": "The slab's 4 methods with dispersion span 0.11 eV, or 25% of r²SCAN+rVV10's value.", "zero_point_term_to_add_eV": {"r²SCAN+rVV10": 0.0}}, {"quantity": "saddle's energy from the gas", "definition": "The energy of saddle 2 less that of the reactants apart. It's negative where the saddle lies below the gas's level.", "eV": {"r²SCAN+rVV10": -0.84, "HSE06-D3(BJ)": -0.98, "rev-vdW-DF2": -0.48, "RPBE": 0.77, "ωB97M-V": -0.92}, "agreement": "The slab's 4 methods with dispersion agree on the sign, and span 0.50 eV, or 60% of r²SCAN+rVV10's value. RPBE, without dispersion, has the opposite sign to r²SCAN+rVV10.", "zero_point_term_to_add_eV": {"r²SCAN+rVV10": 0.03}}, {"quantity": "reverse barrier", "definition": "The energy of saddle 2 less that of the path's end. It's the largest such rise on the way back from the path's end.", "eV": {"r²SCAN+rVV10": 0.76, "HSE06-D3(BJ)": 0.83, "rev-vdW-DF2": 0.74, "RPBE": 0.63, "ωB97M-V": 0.78}, "agreement": "The slab's 4 methods with dispersion span 0.09 eV, or 12% of r²SCAN+rVV10's value.", "zero_point_term_to_add_eV": {"r²SCAN+rVV10": -0.01}}, {"quantity": "largest rise", "definition": "Each method's own largest rise from one state to a later one, between the reactants and the products, among the states that it calculated. In r²SCAN+rVV10 it's from the path's end to the products apart.", "eV": {"r²SCAN+rVV10": 1.26, "HSE06-D3(BJ)": 1.38, "rev-vdW-DF2": 0.94, "RPBE": 0.77, "ωB97M-V": 1.29}, "agreement": "The slab's 4 methods with dispersion span 0.44 eV, or 35% of r²SCAN+rVV10's value.", "zero_point_term_to_add_eV": {"r²SCAN+rVV10": -0.03}}, {"quantity": "adsorption energy", "definition": "The energy of the path's start less that of the reactants apart. It's negative where the gas binds. That state is a chemically bound adduct, with Ti109–F95 formed. Only places near the reacting sites were searched.", "eV": {"r²SCAN+rVV10": -1.28, "HSE06-D3(BJ)": -1.42, "rev-vdW-DF2": -0.97, "RPBE": 0.19, "ωB97M-V": -1.3}, "agreement": "The slab's 4 methods with dispersion agree on the sign, and span 0.45 eV, or 35% of r²SCAN+rVV10's value. RPBE, without dispersion, has the opposite sign to r²SCAN+rVV10.", "zero_point_term_to_add_eV": {"r²SCAN+rVV10": 0.03}}, {"quantity": "reaction energy", "definition": "The energy of the products apart less that of the reactants apart. It's negative where the step releases energy. The surface after was relaxed from this path's end, and may not be in its lowest form.", "eV": {"r²SCAN+rVV10": -0.35, "HSE06-D3(BJ)": -0.43, "rev-vdW-DF2": -0.28, "RPBE": -0.14, "ωB97M-V": -0.41}, "agreement": "The slab's 4 methods with dispersion agree on the sign, and span 0.15 eV, or 43% of r²SCAN+rVV10's value. RPBE, without dispersion, has the same sign as r²SCAN+rVV10.", "zero_point_term_to_add_eV": {"r²SCAN+rVV10": 0.01}}, {"quantity": "reaction energy before anything leaves", "definition": "The energy of the path's end less that of the reactants apart.", "eV": {"r²SCAN+rVV10": -1.61, "HSE06-D3(BJ)": -1.8, "rev-vdW-DF2": -1.22, "RPBE": 0.14, "ωB97M-V": -1.7}, "agreement": "The slab's 4 methods with dispersion agree on the sign, and span 0.58 eV, or 36% of r²SCAN+rVV10's value. RPBE, without dispersion, has the opposite sign to r²SCAN+rVV10.", "zero_point_term_to_add_eV": {"r²SCAN+rVV10": 0.04}}, {"quantity": "desorption energy of what leaves", "definition": "The energy of the products apart less that of the path's end. It includes the surface's relaxation afterwards, and no barrier to it was searched for.", "eV": {"r²SCAN+rVV10": 1.26, "HSE06-D3(BJ)": 1.38, "rev-vdW-DF2": 0.94, "RPBE": -0.29, "ωB97M-V": 1.29}, "agreement": "The slab's 4 methods with dispersion agree on the sign, and span 0.44 eV, or 35% of r²SCAN+rVV10's value. RPBE, without dispersion, has the opposite sign to r²SCAN+rVV10.", "zero_point_term_to_add_eV": {"r²SCAN+rVV10": -0.03}}], "rate_constants": {"about": "log₁₀ of rates in s⁻¹ over one saddle at one site, by harmonic transition-state theory. Each takes its method's energies, and r²SCAN+rVV10's quantum vibrations of the atoms that the zero-point terms cover, with those under 50 cm⁻¹ raised to that. The spread is that of the methods with dispersion. It isn't the whole error, since tunnelling, other paths, anharmonic motion and the other atoms' entropy are left out. None is given where a barrier is too low for the theory, or from a molecule that the method binds by under 3kT. They haven't been checked against measurements, and aren't rates of growth or etching.", "tables": [{"of": "From the gas over saddle 2. It's for a free site and an ideal gas at 1 Torr, and holds while adsorbed molecules mostly desorb again. None is given where they would mostly fill the site. The products lie above this saddle, so the whole step can be far slower.", "rates": [{"celsius": 250, "log10_per_second": {"r²SCAN+rVV10": null, "HSE06-D3(BJ)": null, "rev-vdW-DF2": 4.2, "RPBE": -7.9, "ωB97M-V": null}}, {"celsius": 350, "log10_per_second": {"r²SCAN+rVV10": null, "HSE06-D3(BJ)": null, "rev-vdW-DF2": 3.6, "RPBE": -6.5, "ωB97M-V": null}}]}, {"of": "From the path's start over saddle 2. The molecule can desorb instead, so this doesn't rank gases by how readily they react. The products lie above this saddle, so the whole step can be far slower.", "rates": [{"celsius": 150, "log10_per_second": {"r²SCAN+rVV10": 7.0, "HSE06-D3(BJ)": 6.9, "rev-vdW-DF2": 6.3, "RPBE": null, "ωB97M-V": 7.7}, "spread_in_decades": 1.4}, {"celsius": 250, "log10_per_second": {"r²SCAN+rVV10": 8.0, "HSE06-D3(BJ)": 7.9, "rev-vdW-DF2": 7.5, "RPBE": null, "ωB97M-V": 8.5}, "spread_in_decades": 1.0}, {"celsius": 350, "log10_per_second": {"r²SCAN+rVV10": 8.7, "HSE06-D3(BJ)": 8.6, "rev-vdW-DF2": 8.2, "RPBE": null, "ωB97M-V": 9.1}, "spread_in_decades": 0.9}]}, {"of": "Backwards from the path's end over saddle 2. The molecule can desorb instead, so this doesn't rank gases by how readily they react.", "rates": [{"celsius": 150, "log10_per_second": {"r²SCAN+rVV10": 3.4, "HSE06-D3(BJ)": 2.6, "rev-vdW-DF2": 3.7, "RPBE": null, "ωB97M-V": 3.2}, "spread_in_decades": 1.1}, {"celsius": 250, "log10_per_second": {"r²SCAN+rVV10": 5.1, "HSE06-D3(BJ)": 4.5, "rev-vdW-DF2": 5.3, "RPBE": null, "ωB97M-V": 5.0}, "spread_in_decades": 0.8}, {"celsius": 350, "log10_per_second": {"r²SCAN+rVV10": 6.3, "HSE06-D3(BJ)": 5.8, "rev-vdW-DF2": 6.5, "RPBE": null, "ωB97M-V": 6.1}, "spread_in_decades": 0.7}]}]}, "notes": ["The potential also found a route to the products apart with no saddle, whose top it puts at -0.3 eV, so the gas may be able to leave without crossing this one."], "states": {"about": "All of these are r²SCAN+rVV10's, unless a key names another method. An atom's number is its place in the cell, and a bonded neighbour is any atom within about 1.3 times the sum of the covalent radii, which at a saddle can be a mere contact. Energies count from the surface before the step, with any arriving gas far away. An imaginary wavenumber is from DFT's curvature along a direction that the optimiser's model gave, so its size is a lower limit. A slab's gap and edges are those of the whole thin slab at its k-points, surface states and underside included, so they aren't the material's own. Where a molecule has no bound empty level, its LUMO is a state of its box. The dipole is the whole cell's, and is positive where its positive end is on top.", "in_order": [{"state": "the surface before the step", "is": "a minimum", "lengths_Å": {"F96–La5": 2.54, "F96–La22": 2.43, "F96–La27": 2.81}, "bonded_neighbours_Å": {"La5": "9 F at 2.35 to 2.83", "La22": "9 F at 2.41 to 2.85", "La27": "8 F at 2.42 to 2.81, Cl108 2.92", "F96": "La22 2.43, La5 2.54, La27 2.81"}, "bader_charges_e": {"La5": 2.39, "La22": 2.4, "La27": 2.37, "F96": -0.81}, "gap_eV": {"r²SCAN+rVV10": 5.93, "HSE06-D3(BJ)": 7.71}, "band_edges_from_the_vacuum_eV": {"r²SCAN+rVV10": {"highest_filled": -8.21, "lowest_empty": -2.27}, "HSE06-D3(BJ)": {"highest_filled": -8.86, "lowest_empty": -1.15}}, "dipole_e_Å": -0.12}, {"state": "the arriving gas", "is": "a molecule of TiCl₄", "lengths_Å": {"Ti109–Cl112": 2.17}, "bonded_neighbours_Å": {"Ti109": "Cl110 2.17, Cl113 2.17, Cl112 2.17, Cl111 2.17", "Cl112": "Ti109 2.17"}, "bader_charges_e": {"Ti109": 2.03, "Cl112": -0.51}, "homo_lumo_gap_eV": {"r²SCAN+rVV10": 4.07, "HSE06-D3(BJ)": 5.11}}, {"state": "the path's start", "is": "a minimum", "energy_eV": -1.28, "lengths_Å": {"Cl112–La27": 5.38, "Ti109–F96": 4.05, "Ti109–Cl112": 2.26, "F96–La5": 2.35, "F96–La22": 2.46, "F96–La27": 3.36}, "bonded_neighbours_Å": {"La5": "9 F at 2.35 to 2.83", "La22": "9 F at 2.37 to 2.90, Cl112 3.14", "La27": "8 F at 2.35 to 2.81, Cl108 3.07", "F96": "La5 2.35, La22 2.46", "Ti109": "F95 2.00, Cl110 2.19, Cl111 2.21, Cl112 2.26, Cl113 2.27", "Cl112": "Ti109 2.26, La22 3.14"}, "bader_charges_e": {"La5": 2.39, "La22": 2.39, "La27": 2.37, "F96": -0.79, "Ti109": 2.12, "Cl112": -0.55, "sum over the atoms from the gas": 0.0}, "gap_eV": {"r²SCAN+rVV10": 3.41, "HSE06-D3(BJ)": 4.49}, "dipole_e_Å": -0.37, "other_bonds_since_the_reactants": "La3–F93, La3–Cl113, La7–F90, La14–Cl111, La19–F56, La22–F82, La22–Cl112, La27–F97 and 1 more formed, and La3–F33, La7–F97 and La19–F63 parted"}, {"state": "saddle 1", "is": "a saddle", "energy_eV": -0.95, "lengths_Å": {"Cl112–La27": 5.16, "Ti109–F96": 2.59, "Ti109–Cl112": 2.32, "F96–La5": 2.42, "F96–La22": 2.52, "F96–La27": 4.01}, "angles_deg": {"Ti109–Cl112–La27": 107, "F96–La27–Cl112": 35, "Cl112–Ti109–F96": 74, "La5–F96–Ti109": 139, "La22–F96–Ti109": 93, "La27–F96–Ti109": 141}, "imaginary_wavenumber_per_cm": 73, "bonded_neighbours_Å": {"La5": "9 F at 2.41 to 2.67", "La22": "9 F at 2.39 to 2.79, Cl112 2.99", "La27": "8 F at 2.36 to 2.73, Cl108 3.04", "F96": "La5 2.42, La22 2.52", "Ti109": "F95 2.00, Cl111 2.18, Cl110 2.19, Cl112 2.32, Cl113 2.35", "Cl112": "Ti109 2.32, La22 2.99"}, "bader_charges_e": {"La5": 2.4, "La22": 2.37, "La27": 2.37, "F96": -0.81, "Ti109": 2.14, "Cl112": -0.58}, "gap_eV": {"r²SCAN+rVV10": 3.1, "HSE06-D3(BJ)": 4.17}, "dipole_e_Å": -0.61, "other_bonds_since_the_reactants": "La3–F93, La3–Cl113, La7–F90, La19–F56, La22–F82, La27–F97 and F95–Ti109 formed, and La3–F33, La7–F97 and La19–F63 parted"}, {"state": "intermediate 1", "is": "a minimum", "energy_eV": -1.0, "lengths_Å": {"Cl112–La27": 4.95, "Ti109–F96": 2.1, "Ti109–Cl112": 2.35, "F96–La5": 2.54, "F96–La22": 2.75, "F96–La27": 4.34}, "other_bonds_since_the_reactants": "La3–F93, La3–Cl113, La7–F90, La22–F82, La22–Cl112, La27–F97 and F95–Ti109 formed, and La3–F33, La7–F97 and La19–F63 parted"}, {"state": "saddle 2", "is": "a saddle", "energy_eV": -0.84, "lengths_Å": {"Cl112–La27": 2.98, "Ti109–F96": 1.83, "Ti109–Cl112": 3.24, "F96–La5": 2.65, "F96–La22": 4.02, "F96–La27": 5.0}, "angles_deg": {"Ti109–Cl112–La27": 153, "F96–La27–Cl112": 29, "Cl112–Ti109–F96": 60, "La5–F96–Ti109": 150, "La22–F96–Ti109": 78, "La27–F96–Ti109": 117}, "imaginary_wavenumber_per_cm": 23, "bonded_neighbours_Å": {"La5": "9 F at 2.34 to 2.65", "La22": "9 F at 2.40 to 2.97, Cl112 2.87", "La27": "8 F at 2.37 to 2.90, Cl112 2.98, Cl108 3.01", "F96": "Ti109 1.83, La5 2.65", "Ti109": "F96 1.83, F95 2.04, Cl110 2.19, Cl111 2.23, Cl113 2.25", "Cl112": "La22 2.87, La27 2.98"}, "bader_charges_e": {"La5": 2.41, "La22": 2.36, "La27": 2.35, "F96": -0.69, "Ti109": 2.21, "Cl112": -0.73}, "gap_eV": {"r²SCAN+rVV10": 3.15, "HSE06-D3(BJ)": 4.25}, "dipole_e_Å": -0.61, "other_bonds_since_the_reactants": "La3–Cl113, La7–F90 and F95–Ti109 formed, and La3–F33 parted"}, {"state": "the path's end", "is": "a minimum", "energy_eV": -1.61, "lengths_Å": {"Cl112–La27": 3.05, "Ti109–F96": 1.74, "Ti109–Cl112": 4.28, "F96–La5": 6.79, "F96–La22": 5.59, "F96–La27": 8.02}, "bonded_neighbours_Å": {"La5": "8 F at 2.35 to 2.74, Cl112 2.98", "La22": "8 F at 2.40 to 2.72, Cl112 2.97, Cl111 3.28", "La27": "F98 2.37, F74 2.43, F82 2.43, F84 2.43, F85 2.45, F86 2.53, F83 2.66, Cl108 2.91, Cl112 3.05", "F96": "Ti109 1.74", "Ti109": "F96 1.74, F95 2.00, Cl110 2.20, Cl111 2.26, Cl113 2.30", "Cl112": "La22 2.97, La5 2.98, La27 3.05"}, "bader_charges_e": {"La5": 2.37, "La22": 2.37, "La27": 2.34, "F96": -0.58, "Ti109": 2.22, "Cl112": -0.73}, "gap_eV": {"r²SCAN+rVV10": 3.45, "HSE06-D3(BJ)": 4.47}, "dipole_e_Å": -0.57, "other_bonds_since_the_reactants": "La3–Cl113, La5–Cl112, La14–Cl110, La22–Cl111, La22–Cl112 and F95–Ti109 formed"}, {"state": "the surface after the step", "is": "a minimum", "lengths_Å": {"Cl112–La27": 3.1}, "bonded_neighbours_Å": {"La5": "8 F at 2.36 to 2.73, Cl112 3.03", "La22": "8 F at 2.42 to 2.80, Cl112 2.91", "La27": "F98 2.42, F84 2.42, F82 2.43, F74 2.44, F85 2.45, F86 2.52, F83 2.64, Cl108 2.92, Cl112 3.10", "Cl112": "La22 2.91, La5 3.03, La27 3.10"}, "bader_charges_e": {"La5": 2.37, "La22": 2.37, "La27": 2.35, "Cl112": -0.74}, "gap_eV": {"r²SCAN+rVV10": 5.87, "HSE06-D3(BJ)": 7.6}, "band_edges_from_the_vacuum_eV": {"r²SCAN+rVV10": {"highest_filled": -8.33, "lowest_empty": -2.47}, "HSE06-D3(BJ)": {"highest_filled": -8.97, "lowest_empty": -1.38}}, "dipole_e_Å": -0.29, "other_bonds_since_the_reactants": "La5–Cl112 and La22–Cl112 formed"}, {"state": "the leaving gas", "is": "a molecule of TiCl₃F", "lengths_Å": {"Ti109–F96": 1.74}, "bonded_neighbours_Å": {"F96": "Ti109 1.74", "Ti109": "F96 1.74, Cl110 2.18, Cl111 2.18, Cl113 2.18"}, "bader_charges_e": {"F96": -0.59, "Ti109": 2.13}, "homo_lumo_gap_eV": {"r²SCAN+rVV10": 4.17, "HSE06-D3(BJ)": 5.21}}]}, "structures": {"about": "Positions in Å of the reacting groups and the atoms that hold them, with the vacuum along +z. The minima and saddles are r²SCAN+rVV10's. The slab is periodic in its plane, so two bonded atoms may be printed a cell apart.", "the path's start": "La3 4.14 9.63 14.53; La5 2.14 6.06 14.43; La14 8.41 9.63 14.54; La22 6.07 5.99 14.49; La27 4.11 2.32 14.45; F95 5.82 8.11 15.88; F96 4.01 5.44 15.70; Ti109 6.04 8.19 17.87; Cl110 5.89 8.07 20.05; Cl111 7.91 9.34 17.68; Cl112 6.47 5.98 17.61; Cl113 4.21 9.53 17.68", "saddle 1": "La3 4.15 9.63 14.54; La5 2.15 6.09 14.44; La14 8.43 9.61 14.52; La22 6.09 6.03 14.47; La27 4.11 2.29 14.45; F95 5.77 8.05 15.93; F96 4.04 6.01 15.95; Ti109 5.17 7.48 17.75; Cl110 3.71 6.44 19.01; Cl111 6.54 8.43 19.16; Cl112 6.62 5.70 17.39; Cl113 3.89 9.43 17.51", "saddle 2": "La3 4.19 9.53 14.55; La5 2.05 6.08 14.47; La14 8.47 9.65 14.53; La22 6.27 5.98 14.47; La27 4.06 2.39 14.48; F95 5.38 7.77 16.01; F96 3.09 6.70 16.82; Ti109 4.46 7.42 17.80; Cl110 3.50 7.03 19.73; Cl111 6.52 6.88 18.44; Cl112 4.79 4.50 16.44; Cl113 4.14 9.65 17.74", "the path's end": "La3 4.09 9.40 14.53; La5 2.10 6.01 14.42; La14 8.42 9.64 14.51; La22 6.34 5.97 14.53; La27 3.97 2.42 14.47; F95 5.83 8.10 15.91; F96 5.87 8.29 19.60; Ti109 6.11 8.35 17.87; Cl110 7.91 9.61 17.69; Cl111 6.86 6.22 17.76; Cl112 4.18 4.89 16.25; Cl113 4.30 9.73 17.60"}, "notes_on_the_results": {"doubts": ["By the path's start, La19–F63 parted too. The equation doesn't show that, and the energies include it."]}, "run_times": ["search for low forms with the learned potential PET-MAD and D3(BJ), 2 runs (108 atoms): 1,321 to 1,524 s each on 16 vCPUs (AMD EPYC).", "r²SCAN+rVV10 relaxation, with the learned potential PET-MAD choosing the steps, 13 runs (108 to 113 atoms): 36 to 135 s each on 16 vCPUs (AMD EPYC, Intel Xeon).", "r²SCAN+rVV10 single point, with a search for lower electronic states, 18 runs (108 to 113 atoms): 63 to 308 s each on 16 vCPUs (AMD EPYC, Intel Xeon).", "search for a molecule's low forms with the learned potential OrbMol-v2, 2 runs (5 atoms): 14 to 16 s each on 8 vCPUs (AMD EPYC).", "search for the step's paths with the learned potential PET-MAD and D3(BJ) (113 atoms): 5,354 s on 16 vCPUs (Intel Xeon).", "r²SCAN+rVV10 relaxation of a molecule in the DFT code, with the learned potential PET-MAD choosing the steps, 3 runs (5 atoms): 20 to 26 s each on 8 vCPUs (AMD EPYC, Intel Xeon).", "r²SCAN+rVV10 single point of a molecule in the DFT code, with a search for lower electronic states, 5 runs (5 atoms): 30 to 48 s each on 8 vCPUs (AMD EPYC, Intel Xeon).", "r²SCAN+rVV10 search for saddles and their ends in the DFT code, with the learned potential PET-MAD choosing the steps (113 atoms): 4,438 s on 16 vCPUs (Intel Xeon).", "rev-vdW-DF2 single point of a molecule in the DFT code, with a search for lower electronic states, 4 runs (5 atoms): 15 to 27 s each on 8 vCPUs (AMD EPYC).", "RPBE single point of a molecule in the DFT code, with a search for lower electronic states, 4 runs (5 atoms): 8 to 14 s each on 8 vCPUs (AMD EPYC).", "HSE06-D3(BJ) single point of a molecule in the DFT code, with a search for lower electronic states, 2 runs (5 atoms): 21 to 23 s each on 8 vCPUs (AMD EPYC).", "ωB97M-V single point of a molecule in the DFT code, with a search for lower electronic states, 2 runs (5 atoms): 53 to 58 s each on 8 vCPUs (AMD EPYC).", "rev-vdW-DF2 single point, with a search for lower electronic states, 4 runs (108 atoms): 46 to 123 s each on 16 vCPUs (AMD EPYC, Intel Xeon).", "RPBE single point, with a search for lower electronic states, 4 runs (108 atoms): 44 to 92 s each on 16 vCPUs (AMD EPYC, Intel Xeon).", "HSE06-D3(BJ) single point, with a search for lower electronic states, 2 runs (108 atoms): 15 s each on one H100.", "ωB97M-V single point, with a search for lower electronic states (108 atoms): 33 s on one H100.", "rev-vdW-DF2 single points on 5 structures in the DFT code, with a search for lower electronic states (113 atoms): 1,207 s on 16 vCPUs (Intel Xeon).", "RPBE single points on 5 structures in the DFT code, with a search for lower electronic states (113 atoms): 246 s on 16 vCPUs (AMD EPYC).", "HSE06-D3(BJ) single points on 5 structures in the DFT code, with a search for lower electronic states (113 atoms): 80 s on one H100.", "ωB97M-V single points on 5 structures in the DFT code, with a search for lower electronic states (113 atoms): 190 s on one H100.", "r²SCAN+rVV10 force constants by finite differences in the DFT code, 6 runs (108 to 113 atoms): 259 to 1,235 s each on 16 vCPUs (AMD EPYC, Intel Xeon).", "r²SCAN+rVV10 force constants by finite differences in the DFT code, 2 runs (5 atoms): 84 to 97 s each on 8 vCPUs (AMD EPYC).", "search for bound states with the learned potential PET-MAD and D3(BJ) (113 atoms): 277 s on 16 vCPUs (Intel Xeon).", "ωB97M-V single point, with a search for lower electronic states, 3 runs (108 atoms): 36 to 40 s each on one H200.", "HSE06-D3(BJ) single point, with a search for lower electronic states, 2 runs (108 atoms): 15 to 19 s each on one H200.", "r²SCAN+rVV10 relaxation of a molecule in the DFT code, with the learned potential OrbMol-v2 choosing the steps, 2 runs (5 atoms): 15 to 17 s each on 16 vCPUs (AMD EPYC).", "HSE06-D3(BJ) single point of a molecule in the DFT code, with a search for lower electronic states (5 atoms): 10 s on one H100.", "ωB97M-V single point of a molecule in the DFT code, with a search for lower electronic states, 2 runs (5 atoms): 13 to 16 s each on one H200.", "HSE06-D3(BJ) single point of a molecule in the DFT code, with a search for lower electronic states (5 atoms): 14 s on one H200."]}